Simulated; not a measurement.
{"formula": "PrNiB4", "space_group": "I4/mmm", "property": "electric field gradients and quadrupole couplings", "method": {"name": "r²SCAN", "program": "our DFT code", "known_error": "In our tests on 74 crystals, 83 quadrupole couplings of various elements lay typically 10% from the measured ones, and within 25% four times in five, though small ones can be far off."}, "notes": ["The gradients are for atoms at rest. Vzz is the tensor's principal value of largest size. A coupling is the size of eQVzz/h, for the isotope's tabulated quadrupole moment Q (Stone, IAEA, INDC(NDS)-0833, 2021). A site's number counts its element's sites in the structure's order.", "The gradient at Ni is less sure than the known error says. In our repeats of gradients over 0.3 × 10²¹ V/m² that passed our other checks, our DFT code's and VASP's sizes differed by over a quarter at 17 of 48 sites of Ni and 12 of 44 of Ir, against 4% of all others.", "In our tests on five metals of lanthanides with 4f in the core, each relaxed in both codes, our DFT code's and VASP's gradients at atoms other than the lanthanide and Pt differed by up to a quarter, and small ones and their asymmetries by more.", "Any hyperfine field from the 4f moments of Pr is left out.", "The remaining notes are on the crystal's structure and ground state.", "Pr is calculated as trivalent, with its 4f electrons held in the core, so their moment and levels are left out. Its PAW file is pslibrary's, regenerated with an added f projector that was set by agreement with VASP."], "caution": "Some of these results are doubtful; see the notes after them.", "structure": {"cell": {"a": 7.698, "c": 8.668}, "sites": [["Pr", "4d", 0, 0.5, 0.25], ["Pr", "4e", 0, 0, 0.2938], ["Ni", "8i", 0.2267, 0, 0], ["B", "16l", 0.223, 0.3868, 0], ["B", "16m", 0.2347, 0.2347, 0.151]], "relaxed_in": "r²SCAN", "starting_structure": "a calculated one from the Materials Project"}, "values": {"sites": {"Pr1": {"Vzz_1e21_V_per_m2": null}, "Pr2": {"Vzz_1e21_V_per_m2": null}, "Ni": {"Vzz_1e21_V_per_m2": -3.36, "asymmetry": 0.9, "isotope": "61Ni", "quadrupole_coupling_size_MHz": 13.2, "highest_NQR_line_MHz": 7.43}, "B1": {"Vzz_1e21_V_per_m2": 0.68, "asymmetry": 0.99, "isotope": "11B", "quadrupole_coupling_size_MHz": 0.664, "highest_NQR_line_MHz": 0.382}, "B2": {"Vzz_1e21_V_per_m2": -0.94, "asymmetry": 0.64, "Vzz_axis": "at 23° to its shortest bond (to B)", "isotope": "11B", "quadrupole_coupling_size_MHz": 0.92, "highest_NQR_line_MHz": 0.49}}}, "ground_state": {"method": "r²SCAN", "program": "our DFT code", "energy_above_hull_meV_per_atom": 0, "magnetic_order_without_4f_moments": "none"}, "notes_on_the_results": {"notes": ["In 10²¹ V/m², Vzz comes out as −0.46 (asymmetry 0.00) at Pr1 and −4.75 (asymmetry 0.00) at Pr2. That isn't given as a value, since the 4f electrons are frozen as a round shell, which leaves out their own gradient.", "By Löwdin's projections, B1's p orbital along the axis of Vzz holds 0.83 electrons, and the two across it 0.86 each on average; B2's p orbital along the axis of Vzz holds 0.88 electrons, and the two across it 0.86 each on average. These counts move charge from anions to cations, so they compare only between sites with like neighbours, and to about 0.03 electron. In our tests an imbalance of under 0.2 electron followed the gradient poorly.", "At Ni, a coarser mesh of k-points may change the gradient by up to a quarter, or by 0.04 × 10²¹ V/m² where it is small.", "Where the asymmetry is near 1, Vzz's sign and axis say little."]}, "run_times": {"this_property": ["Our DFT code, r²SCAN single point with electric field gradients, 2 runs (24 atoms): 9 s (7×7×7 k-mesh) and 12 s (9×9×9 k-mesh) on 16 vCPUs (AMD EPYC).", "Our DFT code, r²SCAN single point (24 atoms, 7×7×7 k-mesh): 17 s on 16 vCPUs (AMD EPYC).", "Together these used 10 vCPU-minutes."]}}